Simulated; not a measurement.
{"formula": "ScGaAl6", "space_group": "Cmmm", "property": "plasma frequency and Fermi velocity", "method": {"name": "r²SCAN", "program": "The DFT code and BoltzTraP2 26.3.1", "known_error": "In our tests on 28 metals, its plasma frequencies missed the measured ones by 13% in the median and were mostly too high, most of all in the magnets Fe and FeSn, at 1.7 and 2.6 times the measured."}, "notes": ["BoltzTraP2 interpolated the bands from 638 irreducible k-points. The sums over the Fermi surface are at 300 K, without spin–orbit coupling. The plasma frequency is Drude's, unscreened. All electrons are taken to have one mean free path λ, which isn't calculated. Correlations that make electrons heavier are left out."], "structure": {"cell": {"a": 6.029, "b": 9.495, "c": 4.737}, "sites": [["Sc", "2a", 0, 0, 0], ["Ga", "2b", 0.5, 0, 0], ["Al", "4e", 0.25, 0.25, 0], ["Al", "4h", 0.287, 0, 0.5], ["Al", "4j", 0, 0.2232, 0.5]], "relaxed_in": "r²SCAN", "starting_structure": "a calculated one from the Alexandria database"}, "values": {"plasma_frequency_eV": 6.91, "rms_fermi_velocity_1e5_m_per_s": 9.43, "resistivity_times_mean_free_path_1e-16_ohm_m2": 10.6, "lowest_plasma_frequency_eV": 6.39, "highest_plasma_frequency_eV": 7.68, "resistivity_times_mean_free_path_along_best_axis_1e-16_ohm_m2": 9.22, "resistivity_times_mean_free_path_along_worst_axis_1e-16_ohm_m2": 12.1}, "ground_state": {"method": "r²SCAN", "program": "dft", "energy_above_hull_meV_per_atom": 115, "magnetic_order": "none"}, "notes_on_the_results": {"notes": ["The plasma frequency is 7.68 eV along b, 6.58 along a and 6.39 along c, with a root mean square of 6.91. On their own k-mesh, these sums have 0.35 states per eV and atom at the Fermi level.", "The resistivity times λ is 9.22 × 10⁻¹⁶ Ω m² along b, 11.0 along c and 12.1 along a, with a harmonic mean of 10.6."]}, "run_times": {"this_property": ["r²SCAN single point with band energies (8 atoms, 360 k-points, bands at 106 k-points): 21 s on 4 vCPUs (Intel Xeon).", "r²SCAN single point with band energies, 4 runs (8 atoms, 360 k-points): from 9 s (bands at 320 k-points) to 18 s (bands at 266 k-points) on 16 vCPUs (Intel Xeon), summing to 49 s.", "BoltzTraP2, band interpolation and Boltzmann transport, 3 runs (8 atoms, 5 bands): from 7 s (106 irreducible k-points) to 20 s (638 irreducible k-points) on 4 vCPUs (AMD EPYC), summing to 38 s.", "Together these used 17 vCPU-minutes."]}}